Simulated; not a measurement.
{"formula": "Rb2KInBr4", "space_group": "P2/m", "property": "refractive index and optical absorption", "method": {"name": "r²SCAN+rVV10 by independent particles, moved to HSE06's gap, without excitons, local fields, phonons or spin–orbit coupling", "program": "dft", "known_error": "In our tests on 54 crystals with direct gaps over 1.2 eV, it missed the refractive index measured below the gap by 3% on average, while Abbe numbers were about a quarter too high, and absorption near the edge was often only half the measured."}, "notes": ["The onsets share the error of HSE06's gap. In our tests on 31 oxides and halides of Zn, Cd, Ga, In, Ge, Sn or Sb, HSE06's gap was nearly always narrower than the measured one, by 0.55 eV on average.", "Coordinates of k are in the reciprocal axes of the conventional cell.", "The remaining notes are on the crystal's structure and ground state.", "The gap of a halide in r²SCAN+rVV10 is typically 25 to 35% too narrow, by our tests."], "structure": {"cell": {"a": 8.177, "b": 4.74, "c": 8.237, "beta": 109.44}, "sites": [["Rb", "1a", 0, 0, 0], ["Rb", "1f", 0, 0.5, 0.5], ["K", "1e", 0.5, 0.5, 0], ["In", "1g", 0.5, 0, 0.5], ["Br", "2m", 0.2621, 0, 0.7558], ["Br", "2n", 0.2604, 0.5, 0.251]], "relaxed_in": "r²SCAN+rVV10", "starting_structure": "a calculated one from the Alexandria database"}, "values": {"refractive_index_at_long_wavelengths": 1.78, "electronic_permittivity": 3.17, "refractive_index_at_589_nm": 1.83, "birefringence_at_long_wavelengths": 0.008, "birefringence_at_589_nm": 0.007, "abbe_number": 19, "onset_of_direct_absorption_at_1_per_μm_eV": 3.96, "onset_above_band_gap_eV": 0.13, "onset_of_direct_absorption_at_10_per_μm_eV": 4.44, "direct_absorption_at_589_nm_per_μm": 0, "efficiency_of_an_ideal_solar_cell_0.5_μm_thick_by_direct_absorption_percent": 0.0}, "ground_state": {"method": "r²SCAN+rVV10", "program": "dft", "energy_above_hull_meV_per_atom": 31, "magnetic_order": "none"}, "notes_on_the_results": {"notes": ["Every transition is moved up by 0.52 eV, which makes the least direct gap 3.93 eV, as in HSE06. The band gap in HSE06 is 3.83 eV, and without phonons nothing is absorbed between the two.", "The transition across r²SCAN+rVV10's least direct gap, at the zone-boundary point k = (0.5, 0, 0), is allowed: its Kane energy 2|p|²/m is 1.48 eV, as a mean over polarisations.", "Some polarisation reaches 1 per μm at 3.93 eV, and at 4.35 eV all of them do, a spread of 0.42 eV. The first polarisation lies nearly perpendicular to the bc plane and the last along b, 90° apart.", "Up to 11 eV, the mean ε₂, smoothed by 0.1 eV, has peaks of 3.2 at 4.9 eV, 4.7 at 6.4 eV, 3.0 at 7.5 eV and 2.8 at 8.9 eV."]}, "run_times": {"this_property": ["HSE06 single point with band energies (8 atoms, 16 k-points, bands at 2 k-points): 6 s on 16 vCPUs (AMD EPYC).", "r²SCAN+rVV10 single point with independent-particle optics (8 atoms, 54 k-points, 86 bands, k·p interpolation between the k-points): 70 s on 4 vCPUs (Intel Xeon).", "r²SCAN+rVV10 single point with independent-particle optics (8 atoms, 54 k-points, 1 k-point for the optics, 21 empty bands): 18 s on 4 vCPUs (Intel Xeon).", "Together these used 7.5 vCPU-minutes."]}}